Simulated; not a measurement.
{"formula": "Ra2B5O9I", "space_group": "Pnn2", "property": "point defect", "of": {"defect": "B vacancy", "site": ["B", "4c", 0.2571, 0.9851, 0.1334]}, "method": {"name": "HSE06 supercell at one k-point, with the atoms held where r²SCAN left them after a search in PBEsol, and corrected for its size", "program": "VASP 6.6.1, with our DFT code for the band gap and the permittivities, and pydefect 0.10.1 for the correction", "known_error": "This sort of defect wasn't checked systematically, but donors' levels deeper than 0.1 eV were 0.3 eV from measured ones on average, and anion vacancies' 0.5 eV."}, "notes": ["Charges from +3 to −3 were calculated, in a supercell of 136 atoms whose images lie 13.5 Å apart. There, at one mean-value k-point, away from Γ, VASP relaxed 46 defect structures with PBEsol, and then, with r²SCAN, the best at each charge that the defect held. A relaxation stops, often at its first step in the second functional, once it is predicted to gain under 4 meV more in the first or 8 meV in the second, and that gain is counted. One that runs out of steps may have up to 50 meV left. The size correction (after Kumagai and Oba) uses a static permittivity of 6.8 to 7.4 by axis. Of two sites it is on the one that is lowest at a charge of −3, by 0.17 eV in PBEsol. Its other charges were started only there, and on another site its levels may differ. Of the five sites that B has, only three were calculated.", "Only the nearest neighbours are listed, so longer bonds may be left out.", "The remaining notes are on the crystal's structure and ground state.", "Nearly all the compounds of Ra from which the hull is built are copies of like elements' compounds, so a missing competing phase is likelier than usual.", "The gap in r²SCAN is typically 20 to 30% too narrow, by our tests.", "With spin–orbit coupling a gap in r²SCAN is usually too narrow, so it needn't be nearer the real one than the gap without."], "caution": "Some of these results are doubtful; see the notes after them.", "structure": {"cell": {"a": 12.027, "b": 11.881, "c": 6.745}, "sites": [["Ra", "4c", 0.0218, 0.2125, 0], ["Ra", "4c", 0.2235, 0.5451, 0.1549], ["B", "4c", 0.0477, 0.7324, 0.4697], ["B", "4c", 0.1763, 0.2963, 0.5], ["B", "4c", 0.216, 0.7156, 0.6782], ["B", "4c", 0.232, 0.8121, 0.3431], ["B", "4c", 0.2571, 0.9851, 0.1334], ["O", "4c", 0.062, 0.2763, 0.418], ["O", "4c", 0.0923, 0.7193, 0.654], ["O", "4c", 0.1212, 0.7542, 0.3134], ["O", "4c", 0.1851, 0.2625, 0.7092], ["O", "4c", 0.1997, 0.4193, 0.4837], ["O", "4c", 0.2168, 0.9342, 0.3009], ["O", "4c", 0.2417, 0.7301, 0.8853], ["O", "4c", 0.2432, 0.0989, 0.0977], ["O", "4c", 0.2326, 0.3, 0.0496], ["I", "2a", 0, 0, 0.6393], ["I", "2b", 0, 0.5, -0.1325]], "relaxed_in": "r²SCAN", "starting_structure": "a guess, made by putting other elements into a known structure and scaling its cell"}, "values": {"host_band_gap_eV": 5.35, "stable_charges": [2, 1, -1, -3], "further_charges_may_be_stable": true, "transition_levels": [{"charges": "+2/+1", "above_valence_band_eV": 0.45, "below_conduction_band_eV": 4.9}, {"charges": "+1/-1", "above_valence_band_eV": 1.7, "below_conduction_band_eV": 3.64}, {"charges": "-1/-3", "above_valence_band_eV": 3.07, "below_conduction_band_eV": 2.28}]}, "ground_state": {"method": "r²SCAN", "program": "our DFT code", "energy_above_hull_meV_per_atom": 8, "magnetic_order": "none"}, "notes_on_the_results": {"notes": ["VASP then ran HSE06 on six of the defect's structures and on the perfect cell, with the atoms held. Those are the states that were stable in r²SCAN or might become so, and the hybrid hasn't tested any other charge. The valence-band top is the perfect cell's highest level, moved by r²SCAN's step from its k-point to the true top, and the gap of 5.3 eV is HSE06's by our DFT code. These values leave out spin–orbit coupling, which narrows the ground state's gap by 0.15 eV.", "As the Fermi level rises through the gap, the defect's charge goes from +2 to +1, then −1, then −3. (+2/+1) lies 0.45 eV above the valence-band top and 4.90 eV below the conduction-band bottom. (+1/−1) lies 1.70 eV above the valence-band top and 3.64 eV below the conduction-band bottom. It takes more than one electron at once, but there the charge 0 lies 0.07 eV higher, so near that a negative U isn't shown. (−1/−3) lies 3.07 eV above the valence-band top and 2.28 eV below the conduction-band bottom. It takes more than one electron at once (negative U), and there the charge −2 lies 0.18 eV higher.", "Counting from the valence-band top, the study from r²SCAN's energies, in the same gap, has (+2/+1) at 0.61 eV; (+1/0) at 1.59 eV; (0/−1) at 1.75 eV; (−1/−3) at 3.01 eV.", "At a charge of −3, one Ra atom nearby moves 1.2 Å towards the site, and then has 5 O at 2.60 to 3.10 Å, 1 B at 3.11 Å and 2 I at 3.36 Å, while one other Ra atom moves 0.7 Å towards the site. At a charge of −1, its 3 nearest O (at first 1.38 Å away) move by up to 0.3 Å outwards and 0.1 Å inwards, and two O have formed a bond of 1.48 Å. At a charge of +1, one O atom nearby moves 1.6 Å, into the empty site, and then has 2 O at 1.45 Å. At a charge of +2, with one unpaired electron and 86% of the atoms' spin on two O, one O atom nearby moves 1.2 Å, into the empty site, and then has 2 O at 1.30 to 1.43 Å, while one other O atom moves 0.7 Å.", "At a charge of +2, HSE06 leaves a force of 1.1 eV/Å, net of any in the perfect cell, on an atom, so that state might gain up to some tenths of an eV by relaxing.", "It didn't settle on every site, so a lower one may have been missed. At a charge of −1 or above, the vacancy's holes can bond the anions around it in many ways. So further starting structures brought those anions together, or moved one towards the empty site. The most promising new structures, if any, were also relaxed in r²SCAN, and count where it finds them clearly lower. A still lower one isn't ruled out.", "In the study in r²SCAN, the last hole at a charge of +2 is bound hardly more deeply, if at all, than one that traps itself in the perfect crystal, which gains 0.87 eV with its self-interaction avoided. So it may belong or pass to the host, and that charge may not be stable. HSE06 often makes so wide a gap too narrow, by a few tenths of an eV or, in the widest, by over 2 eV, so levels may lie further from one edge or both than is given, and one just inside the true gap may be missed.", "The remaining notes are on the crystal's structure and ground state.", "The crystal's relaxation moved far from the starting structure.", "The ground state's band edges weren't searched for again with spin–orbit coupling, so its gap with that may be too wide."]}, "run_times": {"this_property": ["Our DFT code, r²SCAN single point (68 atoms, 12 k-points): 42 s on 16 vCPUs (Intel Xeon).", "Our DFT code, HSE06 single point with band energies (68 atoms, 4 k-points, bands at 1 k-point): 6.4 min on 32 vCPUs (Intel Xeon).", "Our DFT code, r²SCAN single point with band energies (68 atoms, 45 k-points, bands at 4 k-points): 2.2 min on 16 vCPUs (Intel Xeon).", "Our DFT code, r²SCAN DFPT Γ-point phonons, permittivity and Born charges with their ground state (68 atoms, 12 k-points, 96-point k-mesh for the field's response in a reduced basis): 90 min on 32 vCPUs (Intel Xeon).", "pydefect, finite-size charge corrections, 58 runs: 2 to 4 s each on 4 vCPUs, summing to 2.1 min.", "Its runs, timed or not, include those on the perfect crystal, and the semilocal search for the defect's structures."]}}